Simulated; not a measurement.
{"series": "dissociative adsorption, as the reaction changes (crystal: Si; face: (110); cover of the other sites: H; at two top atoms that face each other across a trough (bare Si and bare Si))", "what_changes": "the reaction", "about": "These values are gathered from the members' own records, and the series may have further members that aren't given here. A pair of members is compared in the methods that have both. The methods disagree on it if two put it in opposite orders, each by more than any stated margin, and it's otherwise too close to tell if one is within that margin. Signs are counted likewise. A percentage is null where the mean size is within the margin. Agreement between methods doesn't show that they're right.", "quantities": [{"quantity": "the barrier from the lowest earlier minimum on the surface to the saddle, in eV"}, {"quantity": "the largest rise on the whole way from the reactants to the products, any desorption included, in eV"}, {"quantity": "the saddle's energy from the gas, in eV"}, {"quantity": "the adsorption energy, in eV", "methods_and_checks": ["Plane-wave PAW DFT on slabs in the DFT code, with no zero-point terms. A learned potential proposed the structures, r²SCAN+rVV10 converged them, and any other method is a single point on those. This sort of step missed our check against measurements. Against 3 measured activation energies of hydrides' and HCl's sticking on Si(001) and Ge(001), with zero-point terms added and the lowest of our mechanisms for each, r²SCAN+rVV10 was off by 0.33 eV on average (98% of their mean size), and too low in each. On the same structures the error was 0.26 eV (77%) in HSE06-D3(BJ), 0.21 eV (62%) in rev-vdW-DF2, 0.19 eV (57%) in RPBE. An apparent activation energy of sticking is only a rough measure of the saddle's energy from the gas. RPBE has no dispersion term, so can put a state that dispersion binds, as it does a large adsorbed molecule, far too high. The methods' agreement is therefore also counted without it."], "members": [{"member": "AsH₂C(CH₃)₃(g) → AsHC(CH₃)₃* + H*", "r²SCAN+rVV10": -1.12, "HSE06-D3(BJ)": -1.42, "rev-vdW-DF2": -1.17, "RPBE": -0.31}, {"member": "AsH₃(g) → AsH₂* + H*", "r²SCAN+rVV10": -0.68, "HSE06-D3(BJ)": -0.93, "rev-vdW-DF2": -0.75, "RPBE": -0.21, "ωB97M-V": -0.98}, {"member": "Ga(CH₃)₃(g) → Ga(CH₃)₂* + CH₃*", "r²SCAN+rVV10": -0.44, "HSE06-D3(BJ)": -0.55, "rev-vdW-DF2": -0.42, "RPBE": 0.24}, {"member": "GeCl₄(g) → GeCl₃* + Cl*", "r²SCAN+rVV10": -0.35, "HSE06-D3(BJ)": -0.51, "rev-vdW-DF2": -0.37, "RPBE": 0.21}, {"member": "GeH₄(g) → GeH₃* + H*", "note": "Its own record lists a doubt.", "r²SCAN+rVV10": -0.18, "HSE06-D3(BJ)": -0.29, "rev-vdW-DF2": -0.18, "RPBE": 0.09}, {"member": "Ge₂H₆(g) → GeH₃* + GeH₃*", "note": "Its own record lists a doubt.", "r²SCAN+rVV10": -0.31, "HSE06-D3(BJ)": -0.53, "rev-vdW-DF2": -0.5, "RPBE": 0.24}, {"member": "Ge₂H₆(g) → Ge₂H₅* + H*", "note": "Its own record lists a doubt.", "r²SCAN+rVV10": -0.31, "HSE06-D3(BJ)": -0.52, "rev-vdW-DF2": -0.49, "RPBE": 0.24}, {"member": "H₂O(g) → OH* + H*", "r²SCAN+rVV10": -0.18, "HSE06-D3(BJ)": -0.18, "rev-vdW-DF2": -0.2, "RPBE": 0.02}, {"member": "NH₃(g) → NH₂* + H*", "r²SCAN+rVV10": -1.61, "HSE06-D3(BJ)": -1.69, "rev-vdW-DF2": -1.67, "RPBE": -1.17, "ωB97M-V": -1.87}, {"member": "PH₃(g) → PH₂* + H*", "r²SCAN+rVV10": -0.97, "HSE06-D3(BJ)": -1.17, "rev-vdW-DF2": -1.04, "RPBE": -0.5, "ωB97M-V": -1.21}, {"member": "SiCl₄(g) → SiCl₃* + Cl*", "r²SCAN+rVV10": -0.32, "HSE06-D3(BJ)": -0.47, "rev-vdW-DF2": -0.32, "RPBE": 0.2}, {"member": "SiHCl₃(g) → SiCl₃* + H*", "r²SCAN+rVV10": -0.31, "HSE06-D3(BJ)": -0.51, "rev-vdW-DF2": -0.31, "RPBE": 0.28}, {"member": "SiHCl₃(g) → SiHCl₂* + Cl*", "r²SCAN+rVV10": -0.3, "HSE06-D3(BJ)": -0.45, "rev-vdW-DF2": -0.31, "RPBE": 0.16}, {"member": "SiH₂Cl₂(g) → SiHCl₂* + H*", "note": "Its own record lists a doubt.", "r²SCAN+rVV10": -0.28, "HSE06-D3(BJ)": -0.46, "rev-vdW-DF2": -0.27, "RPBE": 0.22}, {"member": "SiH₂Cl₂(g) → SiH₂Cl* + Cl*", "note": "Its own record lists a doubt.", "r²SCAN+rVV10": -0.3, "HSE06-D3(BJ)": -0.44, "rev-vdW-DF2": -0.3, "RPBE": 0.16}, {"member": "SiH₃CH₃(g) → SiH₂CH₃* + H*", "r²SCAN+rVV10": -0.25, "HSE06-D3(BJ)": -0.4, "rev-vdW-DF2": -0.41, "RPBE": 0.22}, {"member": "SiH₃CH₃(g) → SiH₃* + CH₃*", "r²SCAN+rVV10": -0.23, "HSE06-D3(BJ)": -0.35, "rev-vdW-DF2": -0.25, "RPBE": 0.12}, {"member": "SiH₃Cl(g) → SiH₂Cl* + H*", "r²SCAN+rVV10": -0.24, "HSE06-D3(BJ)": -0.37, "rev-vdW-DF2": -0.25, "RPBE": 0.13}, {"member": "SiH₃Cl(g) → SiH₃* + Cl*", "r²SCAN+rVV10": -0.24, "HSE06-D3(BJ)": -0.37, "rev-vdW-DF2": -0.25, "RPBE": 0.15}, {"member": "SiH₄(g) → SiH₃* + H*", "note": "Its own record lists a doubt.", "r²SCAN+rVV10": -0.18, "HSE06-D3(BJ)": -0.28, "rev-vdW-DF2": -0.18, "RPBE": 0.1}, {"member": "Si₂H₆(g) → SiH₃* + SiH₃*", "note": "Its own record lists a doubt.", "r²SCAN+rVV10": -0.27, "HSE06-D3(BJ)": -0.44, "rev-vdW-DF2": -0.29, "RPBE": 0.2}, {"member": "Si₂H₆(g) → Si₂H₅* + H*", "note": "Its own record lists a doubt.", "r²SCAN+rVV10": -0.26, "HSE06-D3(BJ)": -0.42, "rev-vdW-DF2": -0.28, "RPBE": 0.17}, {"member": "Si₃H₈(g) → SiH(SiH₃)₂* + H*", "note": "Its own record lists a doubt.", "r²SCAN+rVV10": -0.33, "HSE06-D3(BJ)": -0.61, "rev-vdW-DF2": -0.54, "RPBE": 0.4}, {"member": "Si₃H₈(g) → Si₂H₅* + SiH₃*", "r²SCAN+rVV10": -0.35, "HSE06-D3(BJ)": -0.62, "rev-vdW-DF2": -0.55, "RPBE": 0.38}, {"member": "SnH₄(g) → SnH₃* + H*", "r²SCAN+rVV10": -0.22, "HSE06-D3(BJ)": -0.37, "rev-vdW-DF2": -0.21, "RPBE": 0.14}], "agreement": {"margin": 0.03, "all methods but RPBE": {"on_each_member's_sign": {"agree": 25, "disagree": 0}, "on_each_pair's_order": {"agree": 218, "disagree": 13, "too_close_to_tell": 69}}, "all methods": {"on_each_member's_sign": {"agree": 4, "disagree": 20, "too_close_to_tell": 1}, "on_each_pair's_order": {"agree": 90, "disagree": 163, "too_close_to_tell": 47}}, "HSE06-D3(BJ) against r²SCAN+rVV10": {"on_each_member's_sign": {"agree": 25, "disagree": 0}, "on_each_pair's_order": {"agree": 232, "disagree": 2, "too_close_to_tell": 66}, "mean_difference": -0.165, "mean_absolute_difference_as_percent_of_the_mean_size": 40.3, "mean_absolute_difference_in_changes_between_members_as_percent_of_their_mean_size": 26.0}, "rev-vdW-DF2 against r²SCAN+rVV10": {"on_each_member's_sign": {"agree": 25, "disagree": 0}, "on_each_pair's_order": {"agree": 220, "disagree": 11, "too_close_to_tell": 69}, "mean_difference": -0.0512, "mean_absolute_difference_as_percent_of_the_mean_size": 13.3, "mean_absolute_difference_in_changes_between_members_as_percent_of_their_mean_size": 26.2}, "ωB97M-V against r²SCAN+rVV10": {"on_each_member's_sign": {"agree": 3, "disagree": 0}, "on_each_pair's_order": {"agree": 3, "disagree": 0}, "mean_difference": -0.267, "mean_absolute_difference_as_percent_of_the_mean_size": 24.5, "mean_absolute_difference_in_changes_between_members_as_percent_of_their_mean_size": 6.5}, "RPBE against r²SCAN+rVV10": {"on_each_member's_sign": {"agree": 4, "disagree": 20, "too_close_to_tell": 1}, "on_each_pair's_order": {"agree": 95, "disagree": 120, "too_close_to_tell": 85}, "mean_difference": 0.484, "mean_absolute_difference_as_percent_of_the_mean_size": 118.4, "mean_absolute_difference_in_changes_between_members_as_percent_of_their_mean_size": 57.6}}}, {"quantity": "the reaction energy, in eV", "methods_and_checks": ["Plane-wave PAW DFT on slabs in the DFT code, with no zero-point terms. A learned potential proposed the structures, r²SCAN+rVV10 converged them, and any other method is a single point on those. This sort of step missed our check against measurements. Against 3 measured activation energies of hydrides' and HCl's sticking on Si(001) and Ge(001), with zero-point terms added and the lowest of our mechanisms for each, r²SCAN+rVV10 was off by 0.33 eV on average (98% of their mean size), and too low in each. On the same structures the error was 0.26 eV (77%) in HSE06-D3(BJ), 0.21 eV (62%) in rev-vdW-DF2, 0.19 eV (57%) in RPBE. An apparent activation energy of sticking is only a rough measure of the saddle's energy from the gas. RPBE has no dispersion term, so can put a state that dispersion binds, as it does a large adsorbed molecule, far too high. The methods' agreement is therefore also counted without it."], "members": [{"member": "AsH₂C(CH₃)₃(g) → AsHC(CH₃)₃* + H*", "r²SCAN+rVV10": -2.71, "HSE06-D3(BJ)": -2.92, "rev-vdW-DF2": -2.7, "RPBE": -1.81}, {"member": "AsH₃(g) → AsH₂* + H*", "r²SCAN+rVV10": -2.64, "HSE06-D3(BJ)": -2.81, "rev-vdW-DF2": -2.61, "RPBE": -2.09, "ωB97M-V": -3.03}, {"member": "BCl₃(g) → BCl₂* + Cl*", "r²SCAN+rVV10": -2.32, "HSE06-D3(BJ)": -2.46, "rev-vdW-DF2": -2.31, "RPBE": -1.43, "ωB97M-V": -2.75}, {"member": "BH₃(g) → BH₂* + H*", "r²SCAN+rVV10": -2.24, "HSE06-D3(BJ)": -2.28, "rev-vdW-DF2": -2.24, "RPBE": -1.83, "ωB97M-V": -2.54}, {"member": "Ga(CH₃)₃(g) → Ga(CH₃)₂* + CH₃*", "r²SCAN+rVV10": -2.86, "HSE06-D3(BJ)": -3.01, "rev-vdW-DF2": -2.8, "RPBE": -1.88}, {"member": "GaCl₃(g) → GaCl₂* + Cl*", "note": "Its value was withheld."}, {"member": "GeCl₄(g) → GeCl₃* + Cl*", "r²SCAN+rVV10": -2.94, "HSE06-D3(BJ)": -3.16, "rev-vdW-DF2": -2.99, "RPBE": -1.93}, {"member": "GeH₄(g) → GeH₃* + H*", "note": "Its own record lists a doubt.", "r²SCAN+rVV10": -2.49, "HSE06-D3(BJ)": -2.65, "rev-vdW-DF2": -2.47, "RPBE": -1.97}, {"member": "Ge₂H₆(g) → GeH₃* + GeH₃*", "note": "Its own record lists a doubt.", "r²SCAN+rVV10": -2.35, "HSE06-D3(BJ)": -2.61, "rev-vdW-DF2": -2.33, "RPBE": -1.52, "ωB97M-V": -2.76}, {"member": "Ge₂H₆(g) → Ge₂H₅* + H*", "note": "Its own record lists a doubt.", "r²SCAN+rVV10": -2.64, "HSE06-D3(BJ)": -2.86, "rev-vdW-DF2": -2.63, "RPBE": -1.95}, {"member": "H₂O(g) → OH* + H*", "r²SCAN+rVV10": -2.87, "HSE06-D3(BJ)": -2.76, "rev-vdW-DF2": -2.8, "RPBE": -2.39}, {"member": "NH₃(g) → NH₂* + H*", "r²SCAN+rVV10": -2.48, "HSE06-D3(BJ)": -2.46, "rev-vdW-DF2": -2.45, "RPBE": -1.96, "ωB97M-V": -2.87}, {"member": "PH₃(g) → PH₂* + H*", "r²SCAN+rVV10": -2.5, "HSE06-D3(BJ)": -2.63, "rev-vdW-DF2": -2.48, "RPBE": -1.97, "ωB97M-V": -2.87}, {"member": "SbH₃(g) → SbH₂* + H*", "r²SCAN+rVV10": -2.78, "HSE06-D3(BJ)": -3.0, "rev-vdW-DF2": -2.75, "RPBE": -2.19, "ωB97M-V": -3.17}, {"member": "SiCl₄(g) → SiCl₃* + Cl*", "r²SCAN+rVV10": -2.21, "HSE06-D3(BJ)": -2.48, "rev-vdW-DF2": -2.28, "RPBE": -1.25}, {"member": "SiHCl₃(g) → SiCl₃* + H*", "r²SCAN+rVV10": -2.3, "HSE06-D3(BJ)": -2.54, "rev-vdW-DF2": -2.33, "RPBE": -1.52}, {"member": "SiHCl₃(g) → SiHCl₂* + Cl*", "r²SCAN+rVV10": -2.31, "HSE06-D3(BJ)": -2.56, "rev-vdW-DF2": -2.36, "RPBE": -1.41}, {"member": "SiH₂Cl₂(g) → SiHCl₂* + H*", "note": "Its own record lists a doubt.", "r²SCAN+rVV10": -2.45, "HSE06-D3(BJ)": -2.66, "rev-vdW-DF2": -2.45, "RPBE": -1.71}, {"member": "SiH₂Cl₂(g) → SiH₂Cl* + Cl*", "note": "Its own record lists a doubt.", "r²SCAN+rVV10": -2.32, "HSE06-D3(BJ)": -2.54, "rev-vdW-DF2": -2.35, "RPBE": -1.53}, {"member": "SiH₃CH₃(g) → SiH₂CH₃* + H*", "r²SCAN+rVV10": -2.4, "HSE06-D3(BJ)": -2.57, "rev-vdW-DF2": -2.39, "RPBE": -1.79}, {"member": "SiH₃CH₃(g) → SiH₃* + CH₃*", "r²SCAN+rVV10": -2.21, "HSE06-D3(BJ)": -2.39, "rev-vdW-DF2": -2.21, "RPBE": -1.51}, {"member": "SiH₃Cl(g) → SiH₂Cl* + H*", "r²SCAN+rVV10": -2.42, "HSE06-D3(BJ)": -2.6, "rev-vdW-DF2": -2.41, "RPBE": -1.82}, {"member": "SiH₃Cl(g) → SiH₃* + Cl*", "r²SCAN+rVV10": -2.34, "HSE06-D3(BJ)": -2.53, "rev-vdW-DF2": -2.35, "RPBE": -1.64}, {"member": "SiH₄(g) → SiH₃* + H*", "note": "Its own record lists a doubt.", "r²SCAN+rVV10": -2.36, "HSE06-D3(BJ)": -2.51, "rev-vdW-DF2": -2.34, "RPBE": -1.84}, {"member": "Si₂H₆(g) → SiH₃* + SiH₃*", "note": "Its own record lists a doubt.", "r²SCAN+rVV10": -2.38, "HSE06-D3(BJ)": -2.62, "rev-vdW-DF2": -2.37, "RPBE": -1.58}, {"member": "Si₂H₆(g) → Si₂H₅* + H*", "note": "Its own record lists a doubt.", "r²SCAN+rVV10": -2.46, "HSE06-D3(BJ)": -2.67, "rev-vdW-DF2": -2.45, "RPBE": -1.77}, {"member": "Si₃H₈(g) → SiH(SiH₃)₂* + H*", "note": "Its own record lists a doubt.", "r²SCAN+rVV10": -2.58, "HSE06-D3(BJ)": -2.84, "rev-vdW-DF2": -2.58, "RPBE": -1.7}, {"member": "Si₃H₈(g) → Si₂H₅* + SiH₃*", "r²SCAN+rVV10": -2.51, "HSE06-D3(BJ)": -2.82, "rev-vdW-DF2": -2.51, "RPBE": -1.48}, {"member": "SnCl₄(g) → SnCl₃* + Cl*", "r²SCAN+rVV10": -3.12, "HSE06-D3(BJ)": -3.38, "rev-vdW-DF2": -3.15, "RPBE": -2.04, "ωB97M-V": -3.56}, {"member": "SnH₄(g) → SnH₃* + H*", "r²SCAN+rVV10": -2.7, "HSE06-D3(BJ)": -2.88, "rev-vdW-DF2": -2.66, "RPBE": -2.11}], "agreement": {"margin": 0.03, "all methods but RPBE": {"on_each_member's_sign": {"agree": 29, "disagree": 0}, "on_each_pair's_order": {"agree": 322, "disagree": 19, "too_close_to_tell": 65}}, "all methods": {"on_each_member's_sign": {"agree": 29, "disagree": 0}, "on_each_pair's_order": {"agree": 246, "disagree": 94, "too_close_to_tell": 66}}, "HSE06-D3(BJ) against r²SCAN+rVV10": {"on_each_member's_sign": {"agree": 29, "disagree": 0}, "on_each_pair's_order": {"agree": 328, "disagree": 19, "too_close_to_tell": 59}, "mean_difference": -0.183, "mean_absolute_difference_as_percent_of_the_mean_size": 7.6, "mean_absolute_difference_in_changes_between_members_as_percent_of_their_mean_size": 33.9}, "rev-vdW-DF2 against r²SCAN+rVV10": {"on_each_member's_sign": {"agree": 29, "disagree": 0}, "on_each_pair's_order": {"agree": 354, "disagree": 0, "too_close_to_tell": 52}, "mean_difference": 0.00483, "mean_absolute_difference_as_percent_of_the_mean_size": 0.9, "mean_absolute_difference_in_changes_between_members_as_percent_of_their_mean_size": 13.1}, "ωB97M-V against r²SCAN+rVV10": {"on_each_member's_sign": {"agree": 8, "disagree": 0}, "on_each_pair's_order": {"agree": 26, "disagree": 0, "too_close_to_tell": 2}, "mean_difference": -0.39, "mean_absolute_difference_as_percent_of_the_mean_size": 15.3, "mean_absolute_difference_in_changes_between_members_as_percent_of_their_mean_size": 14.3}, "RPBE against r²SCAN+rVV10": {"on_each_member's_sign": {"agree": 29, "disagree": 0}, "on_each_pair's_order": {"agree": 292, "disagree": 59, "too_close_to_tell": 55}, "mean_difference": 0.733, "mean_absolute_difference_as_percent_of_the_mean_size": 29.2, "mean_absolute_difference_in_changes_between_members_as_percent_of_their_mean_size": 83.3}}}]}